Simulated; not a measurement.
{"formula": "CaCuCrS3", "space_group": "P2_1/m", "property": "dielectric response", "method": {"name": "r²SCAN finite displacements for the vibrations and the Born charges, by forces and Berry phases, and HSE06 perturbation theory for the electronic permittivity, at 0 K, in its magnetic order", "program": "dft", "known_error": "In our tests of this method on magnetic insulators in which HSE06 gave a value, most of them with a U, the electronic permittivity was typically 5% from the measured one (12 crystals, whose mean errors reached 10%), and the static one typically 7% (15, many measured at room temperature, whose mean errors reached 21%)."}, "notes": ["Perturbation theory here doesn't take r²SCAN with spin, so the electronic permittivity is HSE06's, on the same structure.", "The indices and the reflectance, at normal incidence, hold well below the gap and above the vibrations, and the polarisability is by Clausius and Mossotti's relation. A single permittivity is a mean over directions, and the single index and the reflectance follow from the mean electronic permittivity. The principal indices are listed lowest first, and the birefringence is their spread.", "Tensors have x along a and y in the plane of a and b, and a Born tensor is that of the atom at its site's listed position, with a row for each direction of the field. An element's sites are numbered in the structure's order.", "The listed frequencies are harmonic, at Γ and transverse, with each degenerate set given once. Stability away from Γ wasn't calculated.", "The remaining notes are on the crystal's structure and ground state.", "r²SCAN can choose the wrong magnetic order, or give one to a crystal that really has none."], "caution": "Some of these results are doubtful; see the notes after them.", "values": {"static_permittivity": 14.7, "electronic_permittivity": 7.24, "ionic_permittivity": 7.5, "refractive_index": 2.69, "principal_refractive_indices": [2.455, 2.786, 2.816], "birefringence": 0.361, "reflectance_below_the_gap": 0.21, "electronic_polarisability_Å3_per_formula_unit": 17.3, "static_permittivity_tensor": [[13.6, 0, 1.4], [0, 15.1, 0], [1.4, 0, 15.5]], "electronic_permittivity_tensor": [[6.5, 0, 0.82], [0, 7.76, 0], [0.82, 0, 7.46]], "born_charges_e": [{"site": "Ca", "mean": 2.98, "tensor": [[3.23, 0, -0.56], [0, 2.61, 0], [-0.56, 0, 3.09]]}, {"site": "Cu", "mean": 0.47, "tensor": [[0.49, 0, 0.12], [0, 0.62, 0], [0.24, 0, 0.31]]}, {"site": "Cr", "mean": 2.6, "tensor": [[1.58, 0, 0.98], [0, 3.5, 0], [0.71, 0, 2.72]]}, {"site": "S1", "mean": -2.09, "tensor": [[-2.16, 0, -0.12], [0, -2.67, 0], [-0.26, 0, -1.44]]}, {"site": "S2", "mean": -1.96, "tensor": [[-1.88, 0, -0.04], [0, -2.39, 0], [-0.05, 0, -1.6]]}, {"site": "S3", "mean": -2.0, "tensor": [[-1.26, 0, -0.37], [0, -1.66, 0], [-0.09, 0, -3.08]]}], "infrared_active_frequencies_cm-1": [72, 87, 130, 148, 157, 189, 220, 221, 228, 248, 277, 281, 297, 319, 324], "permittivity_that_each_adds": [0.23, 0.06, 0.0, 0.76, 0.47, 1.92, 0.59, 0.86, 0.02, 0.95, 0.19, 1.04, 0.17, 0.13, 0.1], "other_optical_frequencies_cm-1": [90, 117, 123, 131, 147, 164, 165, 180, 219, 238, 246, 264, 269, 279, 285, 300, 308, 324], "highest_polar_longitudinal_frequency_cm-1": 351}, "structure": {"cell": {"a": 7.368, "b": 3.668, "c": 8.228, "beta": 104.81}, "sites": [["Ca", "2e", 0.2023, 0.25, 0.2525], ["Cu", "2e", 0.0857, 0.25, 0.5904], ["Cr", "2e", 0.669, 0.25, 0.1559], ["S", "2e", 0.1151, 0.25, 0.8716], ["S", "2e", 0.554, 0.25, 0.8546], ["S", "2e", 0.7478, 0.25, 0.4676]], "relaxed_in": "r²SCAN", "starting_structure": "a calculated one from the Open Quantum Materials Database"}, "ground_state": {"method": "r²SCAN", "program": "dft", "energy_above_hull_meV_per_atom": 61, "magnetic_order": "antiferromagnetic"}, "notes_on_the_results": {"notes": ["Of the 7.50 that the ions add to the mean permittivity, 1.92 comes from the vibration at 189 cm⁻¹ (kinetic energy 66% Ca and 27% S), 1.04 from that at 281 cm⁻¹ (64% S and 33% Cr) and 0.95 from that at 248 cm⁻¹ (76% S and 13% Cr). The lowest vibration that adds 0.1 or more is at 72 cm⁻¹ (45% Cu, 26% S and 20% Ca), and adds 0.23. The polar vibrations' mean frequency, weighted by what each adds and taken over inverse squares, is 182 cm⁻¹.", "The lowest optical vibration's kinetic energy is 45% Cu, 26% S and 20% Ca, and the highest one's 94% S.", "Where the gap without exact exchange is narrow or closed, as it is here, HSE06's electronic permittivity can be far off.", "The structure's symmetry forbids piezoelectricity.", "For comparison, the crystal was relaxed again and calculated wholly in PBEsol, with a U of 2.8 eV on Cr. Its volume there is 2.7% smaller. Its gap on the k-mesh is then 0.41 eV. That gives a mean electronic permittivity of 10.21 and a static one of 17.2, with the lowest vibration at 69 cm⁻¹. That relaxation, and any run in PBEsol with phonons or Berry phases, count in this record's times, but not in its values.", "The remaining notes are on the crystal's structure and ground state.", "Without a U, the gap in r²SCAN of a compound with moments on an open d shell can be several times too narrow."]}, "run_times": {"this_property": ["r²SCAN finite-difference Γ-point phonons with their ground state (24 atoms, 100 k-points, spin-polarised): 53 min on 16 vCPUs (Intel Xeon).", "r²SCAN single point with Berry-phase polarisation, 25 runs (24 atoms, 150 k-points, spin-polarised): 22 s to 3.2 min each on 16 vCPUs, summing to 28 min.", "HSE06 single point (24 atoms, 18 k-points, spin-polarised): 2.5 min on 16 vCPUs (Intel Xeon).", "HSE06 DFPT permittivity and Born charges with their ground state (24 atoms, 18 k-points, further k-points of its own for the field's response, spin-polarised): 52 min on 32 vCPUs (Intel Xeon).", "PBEsol+U single point, 12 runs (24 atoms, spin-polarised): from 14 s (15 k-points, light settings) to 40 s (24 k-points) on 4 vCPUs (Intel Xeon), summing to 5.7 min.", "PBEsol+U single point, 2 runs (24 atoms, spin-polarised): 13 s (100 k-points) and 33 s (96 k-points) on 16 vCPUs.", "PBEsol+U search for the lowest filling of the orbitals, 2 runs (24 atoms, 8 k-points, spin-polarised, light settings): 17 to 30 s each on 4 vCPUs (Intel Xeon).", "PBEsol+U relaxation (24 atoms, 48 k-points, spin-polarised, 5 steps): 43 s on 16 vCPUs (Intel Xeon).", "PBEsol+U single point with band energies, 2 runs (24 atoms, 100 k-points, spin-polarised): 49 s (bands at 20 k-points) and 2.1 min (bands at 116 k-points) on 16 vCPUs (Intel Xeon).", "PBEsol+U DFPT Γ-point phonons, permittivity and Born charges with their ground state (24 atoms, 100 k-points, 216-point k-mesh for the density and further k-points of its own for the field's response, spin-polarised): 16 min on 32 vCPUs (Intel Xeon).", "Together these used 60 vCPU-hours."]}}